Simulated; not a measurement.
{"material": "amorphous SiO₂/largely crystalline HfO₂ with an oxide layer of 50% Ba and 50% P", "family": "dipole layers between amorphous silica and largely crystalline hafnia", "design": {"dopant": "P", "codopant": "Ba", "share": 50}, "added_cations_1e14_per_cm2": {"Ba": 3.63, "P": 3.63}, "method": "Learned potentials made this structure. NEP89 quenched the two films, and PET-MAD relaxed them, and then, with every mass set to 25 u, melted the middle of the stack at 5000 K, held it at 3200 K for 4.5 ps, cooled it to 1400 K in 9 ps and then to 100 K, and relaxed it. r²SCAN at 500 eV (PAW, Γ point, dipole correction) then relaxed it for up to 12 steps, towards 0.12 eV/Å. Atoms tagged 0 stayed where the potentials put them, and those tagged 2 moved as one body. The undoped stacks' and crystalline oxides' values were calculated beforehand in the DFT code, with the same PAW files. A threshold shift is the vacuum step of a blank, which is the same stack with a layer of HfO₂, less this stack's. In trials with P alone, no chain of bonds joined the silica to the hafnia in 3 of 16 cells. The shift of such a cell is that of two separate faces with the oxide between them, and not of a bonded gate stack.", "check_against_measurements": "This method missed its check: for six elements, differences between mean shifts were 0.32 V off, where 0.25 was allowed and predicting no change gives 0.44. That supports a large change's direction, and not its size. The other quantities are unchecked. No measured shift was compared for Ba. No measured shift was compared for P.", "limits": "There is no silicon channel, gate metal or fixed charge, and the layer was put at the interface by hand. The potentials have no explicit long-range electrostatics. PET-MAD's energies favour large dipoles more than r²SCAN's do, so it probably exaggerates differences between layers. The slab's free faces can set its gap. The melt's height is fixed by an assumed volume for each oxide, which the added thickness mostly repeats.", "note": "This is one small glass. Its step scatters from glass to glass by 0.6 to 1.2 V, depending on the layer, so only the mean of many is a prediction. A state's shares are as the DFT code divides it among the atoms, and another division would give other shares.", "zero_of_the_shifts": "The blank only adds HfO₂ to HfO₂, which should shift nothing, yet its vacuum step lies 0.26 ± 0.05 V from that of the stack with no layer, for an unknown cause. So the zero of these shifts is unsure by about that much, and those from the blank were mostly more negative than the measured ones.", "threshold_shift_of_all_cells_V": {"mean": -0.84, "standard_error": 0.082, "cells": 128, "mean_from_the_stack_with_no_layer": -0.575}, "r2SCAN": {"vacuum_step_hafnia_less_silica_eV": -2.079, "slab_gap_eV": 3.452, "highest_filled_state_shares": {"O": 0.94, "Si": 0.05, "Hf": 0.0, "P": 0.0, "Ba": 0.01}, "lowest_empty_state_shares": {"O": 0.4, "Si": 0.0, "Hf": 0.6, "P": 0.0, "Ba": 0.0}, "threshold_shift_V": 0.08, "largest_force_left_eV_per_angstrom": 0.116, "dopants": {"Ba": {"effective_coordination_number": 5.47, "oxygen_bond_angstrom": 2.699, "share_of_its_oxygens_on_Si": 0.5, "share_of_its_oxygens_on_Hf": 0.32}, "P": {"effective_coordination_number": 3.92, "oxygen_bond_angstrom": 1.543, "share_of_its_oxygens_on_Si": 0.0, "share_of_its_oxygens_on_Hf": 0.75}}, "Si_O_Si_bridges": 46, "oxygens_on_one_Si": 4, "O_O_bonds": 0}, "HSE06_on_that_structure": {"vacuum_step_hafnia_less_silica_eV": -2.179, "slab_gap_eV": 4.563}, "structure_from_the_learned_potentials": {"cell_angstrom": [10.5, 10.5, 30.0], "elements": "O O O O Si O O Si O O O Si O O Si O O Si O O O O O O O O O O Si O Si O Si O O Si O Si O O O O Si O Si O O Si O O Si Si Si O O Si O O O O O Si Si O Si Si O Si Si Si O O O O O O O O O O O Hf Hf O Hf Hf O O O O O O O O O O O O O Hf O Hf O Hf O O O Hf O O O O Hf O O O O O Hf O Hf O Hf Hf Hf Hf Hf Hf Hf Hf O O O Hf Hf O O Hf O O O Hf O Hf P O P O O Ba O O Ba P O O O Ba O O Ba O O O P O", "tags": "1011110101001111001100110100100110001000100101010101011100000001010010011121111122212121112221212222221212111222111122121121111121221222222211121111111111111111111111", "positions_angstrom": [[1.172, 1.783, 9.983], [8.316, 8.392, 5.413], [5.471, 3.766, 11.486], [1.499, 8.592, 13.561], [1.703, 2.32, 11.454], [0.179, 6.451, 12.357], [6.318, 6.711, 5.235], [4.217, 3.636, 10.43], [1.421, 1.264, 5.489], [6.194, 0.646, 10.35], [6.534, 1.057, 5.914], [5.37, 5.598, 5.926], [3.81, 10.026, 10.101], [4.234, 4.991, 9.515], [7.096, 8.522, 11.379], [8.187, 3.792, 12.088], [9.181, 1.003, 5.555], [1.27, 0.757, 8.786], [7.526, 9.906, 12.273], [8.657, 1.45, 11.032], [0.269, 9.429, 5.689], [5.67, 9.144, 5.721], [8.024, 7.297, 12.001], [3.301, 7.571, 8.876], [2.613, 5.385, 7.53], [5.563, 8.345, 11.598], [7.86, 4.992, 8.091], [8.038, 2.604, 7.271], [6.61, 3.48, 12.631], [3.978, 0.631, 5.69], [2.709, 4.539, 6.145], [9.318, 6.172, 10.019], [2.722, 8.806, 9.776], [3.137, 3.019, 6.443], [5.168, 0.045, 7.987], [8.206, 8.943, 8.314], [1.442, 9.671, 9.255], [0.126, 0.5, 6.072], [1.202, 4.577, 5.553], [2.591, 0.856, 7.859], [2.313, 1.256, 12.419], [9.595, 8.329, 7.735], [6.825, 8.054, 5.996], [6.488, 4.153, 14.048], [2.78, 1.459, 6.358], [4.366, 2.217, 9.576], [8.992, 4.563, 5.751], [9.482, 7.062, 11.348], [10.44, 6.802, 5.761], [6.645, 1.796, 12.721], [10.389, 5.257, 6.234], [1.025, 7.976, 12.213], [3.793, 6.082, 8.37], [10.274, 8.491, 11.25], [9.415, 3.576, 9.735], [7.255, 0.821, 11.539], [3.939, 5.173, 5.258], [8.042, 10.459, 7.748], [7.034, 8.044, 7.625], [0.086, 0.824, 7.685], [4.993, 6.322, 7.327], [9.786, 8.22, 6.12], [7.77, 4.099, 6.741], [7.856, 8.828, 9.899], [9.235, 4.966, 8.96], [4.834, 0.639, 9.459], [6.305, 4.276, 6.083], [5.329, 0.082, 6.364], [9.268, 2.934, 11.187], [7.97, 1.132, 6.636], [10.423, 5.112, 7.868], [2.338, 8.086, 11.192], [4.7, 5.325, 19.212], [7.521, 1.78, 19.17], [5.782, 7.086, 24.711], [2.004, 7.125, 20.763], [2.088, 3.932, 20.799], [5.704, 1.811, 16.465], [7.312, 0.087, 20.966], [2.18, 2.182, 19.037], [8.545, 1.834, 22.949], [1.825, 8.831, 24.337], [4.411, 0.083, 23.238], [4.679, 3.457, 21.062], [9.658, 3.585, 23.238], [6.164, 5.255, 20.65], [5.823, 5.329, 22.755], [9.889, 7.071, 20.75], [2.486, 8.894, 18.908], [7.17, 7.004, 20.725], [8.224, 7.081, 24.764], [2.972, 0.082, 24.762], [3.296, 5.333, 22.95], [2.014, 5.777, 18.546], [0.531, 7.084, 24.709], [9.163, 3.008, 17.309], [5.782, 3.582, 24.713], [0.574, 8.831, 22.752], [2.972, 3.582, 24.765], [1.824, 5.332, 24.337], [8.223, 0.082, 24.762], [7.077, 8.831, 24.339], [4.644, 7.25, 21.031], [1.825, 1.83, 24.338], [10.093, 1.802, 19.455], [0.573, 5.333, 22.751], [9.879, 10.33, 21.185], [0.912, 8.965, 20.582], [5.264, 8.574, 18.81], [3.295, 1.834, 22.949], [8.547, 8.832, 22.948], [8.544, 5.333, 22.947], [8.476, 7.044, 19.099], [7.212, 3.54, 20.901], [4.427, 7.052, 17.202], [0.072, 9.634, 18.853], [8.223, 3.584, 24.765], [5.823, 1.824, 22.755], [3.542, 7.254, 19.278], [0.572, 1.823, 22.753], [3.542, 3.643, 19.381], [7.823, 8.896, 19.2], [7.075, 1.83, 24.339], [6.169, 8.917, 20.687], [1.792, 0.309, 18.347], [0.812, 5.505, 20.707], [1.016, 2.119, 20.748], [8.722, 3.392, 19.418], [4.41, 3.584, 23.242], [6.077, 1.698, 20.664], [2.972, 7.082, 24.763], [5.823, 8.83, 22.755], [4.824, 0.033, 21.087], [9.661, 0.083, 23.236], [7.075, 5.332, 24.34], [3.295, 8.832, 22.948], [0.532, 3.584, 24.707], [4.41, 7.084, 23.239], [5.782, 0.083, 24.711], [0.531, 0.083, 24.709], [1.852, 0.257, 20.535], [8.799, 0.148, 19.447], [9.966, 3.709, 21.134], [9.661, 7.083, 23.236], [9.642, 1.665, 16.674], [2.753, 3.557, 11.153], [5.64, 8.003, 17.358], [8.779, 0.492, 17.219], [9.408, 1.828, 15.164], [5.961, 4.732, 16.447], [3.526, 0.697, 17.211], [10.232, 6.884, 17.868], [7.275, 0.221, 15.066], [0.617, 5.622, 17.792], [0.751, 5.039, 16.437], [10.436, 4.727, 18.916], [6.936, 7.147, 17.47], [3.678, 9.715, 12.99], [3.844, 3.287, 17.241], [4.88, 1.994, 18.917], [10.044, 4.273, 14.301], [0.62, 1.273, 16.94], [5.762, 9.044, 16.287], [7.674, 5.144, 18.998], [4.5, 1.87, 17.359], [0.215, 2.988, 11.979]]}, "structure_after_r2SCAN": {"cell_angstrom": [10.5, 10.5, 30.0], "elements": "O O O O Si O O Si O O O Si O O Si O O Si O O O O O O O O O O Si O Si O Si O O Si O Si O O O O Si O Si O O Si O O Si Si Si O O Si O O O O O Si Si O Si Si O Si Si Si O O O O O O O O O O O Hf Hf O Hf Hf O O O O O O O O O O O O O Hf O Hf O Hf O O O Hf O O O O Hf O O O O O Hf O Hf O Hf Hf Hf Hf Hf Hf Hf Hf O O O Hf Hf O O Hf O O O Hf O Hf P O P O O Ba O O Ba P O O O Ba O O Ba O O O P O", "tags": "1011110101001111001100110100100110001000100101010101011100000001010010011121111122212121112221212222221212111222111122121121111121221222222211121111111111111111111111", "positions_angstrom": [[1.2, 1.793, 9.973], [8.316, 8.392, 5.413], [5.518, 3.801, 11.421], [1.49, 8.547, 13.592], [1.748, 2.298, 11.453], [0.221, 6.46, 12.284], [6.318, 6.711, 5.235], [4.241, 3.63, 10.404], [1.421, 1.264, 5.489], [6.27, 0.633, 10.272], [6.534, 1.057, 5.914], [5.37, 5.598, 5.926], [3.857, 10.024, 10.12], [4.234, 4.985, 9.5], [7.13, 8.512, 11.378], [8.247, 3.789, 11.898], [9.181, 1.003, 5.555], [1.27, 0.757, 8.786], [7.579, 9.918, 12.217], [8.756, 1.404, 10.947], [0.269, 9.429, 5.689], [5.67, 9.144, 5.721], [8.079, 7.306, 12.015], [3.306, 7.565, 8.896], [2.613, 5.385, 7.53], [5.606, 8.333, 11.62], [7.86, 4.992, 8.091], [8.038, 2.604, 7.271], [6.708, 3.501, 12.486], [3.978, 0.631, 5.69], [2.709, 4.539, 6.145], [9.309, 6.179, 10.006], [2.758, 8.821, 9.796], [3.137, 3.019, 6.443], [5.168, 0.045, 7.987], [8.206, 8.943, 8.314], [1.472, 9.68, 9.274], [0.126, 0.5, 6.072], [1.202, 4.577, 5.553], [2.591, 0.856, 7.859], [2.354, 1.204, 12.382], [9.595, 8.329, 7.735], [6.825, 8.054, 5.996], [6.676, 4.239, 13.874], [2.78, 1.459, 6.358], [4.403, 2.208, 9.57], [8.992, 4.563, 5.751], [9.519, 7.097, 11.305], [10.44, 6.802, 5.761], [6.725, 1.827, 12.598], [10.389, 5.257, 6.234], [1.054, 7.981, 12.21], [3.793, 6.082, 8.37], [10.308, 8.528, 11.249], [9.501, 3.554, 9.657], [7.335, 0.817, 11.444], [3.939, 5.173, 5.258], [8.042, 10.459, 7.748], [7.034, 8.044, 7.625], [0.086, 0.824, 7.685], [4.993, 6.322, 7.327], [9.786, 8.22, 6.12], [7.77, 4.099, 6.741], [7.893, 8.797, 9.901], [9.235, 4.966, 8.96], [4.862, 0.633, 9.458], [6.305, 4.276, 6.083], [5.329, 0.082, 6.364], [9.365, 2.892, 11.096], [7.97, 1.132, 6.636], [10.423, 5.112, 7.868], [2.375, 8.112, 11.217], [4.613, 5.604, 18.806], [7.455, 2.081, 18.77], [5.721, 7.387, 24.293], [1.936, 7.407, 20.402], [2.017, 4.234, 20.366], [5.628, 2.032, 16.07], [7.233, 0.375, 20.559], [2.117, 2.45, 18.64], [8.484, 2.135, 22.53], [1.764, 9.132, 23.919], [4.35, 0.384, 22.82], [4.616, 3.74, 20.645], [9.598, 3.885, 22.82], [6.089, 5.543, 20.226], [5.762, 5.63, 22.337], [9.811, 7.368, 20.309], [2.394, 9.174, 18.538], [7.093, 7.299, 20.296], [8.163, 7.381, 24.345], [2.911, 0.383, 24.344], [3.235, 5.634, 22.532], [1.885, 6.126, 18.172], [0.47, 7.385, 24.291], [9.098, 3.294, 16.872], [5.721, 3.883, 24.295], [0.513, 9.131, 22.334], [2.912, 3.883, 24.347], [1.763, 5.633, 23.919], [8.162, 0.382, 24.343], [7.016, 9.132, 23.92], [4.577, 7.55, 20.622], [1.764, 2.131, 23.919], [10.025, 2.095, 19.041], [0.512, 5.634, 22.333], [9.814, 10.63, 20.777], [0.842, 9.244, 20.174], [5.141, 8.86, 18.374], [3.234, 2.134, 22.531], [8.486, 9.132, 22.53], [8.483, 5.634, 22.529], [8.367, 7.352, 18.668], [7.156, 3.848, 20.492], [4.265, 7.293, 16.81], [-0.013, 9.895, 18.452], [8.162, 3.885, 24.347], [5.762, 2.125, 22.337], [3.436, 7.534, 18.889], [0.511, 2.124, 22.335], [3.471, 3.914, 18.962], [7.711, 9.201, 18.765], [7.014, 2.131, 23.921], [6.075, 9.217, 20.258], [1.709, 0.584, 17.94], [0.733, 5.8, 20.281], [0.943, 2.416, 20.332], [8.652, 3.692, 18.993], [4.349, 3.884, 22.823], [6.013, 1.994, 20.25], [2.912, 7.383, 24.345], [5.762, 9.131, 22.337], [4.748, 0.33, 20.664], [9.6, 0.384, 22.818], [7.014, 5.633, 23.921], [3.234, 9.133, 22.53], [0.471, 3.885, 24.289], [4.35, 7.385, 22.82], [5.722, 0.384, 24.293], [0.47, 0.383, 24.291], [1.763, 0.548, 20.116], [8.729, 0.432, 19.051], [9.898, 4.008, 20.715], [9.6, 7.384, 22.818], [9.581, 1.932, 16.278], [2.806, 3.532, 11.168], [5.46, 8.264, 16.925], [8.739, 0.777, 16.885], [9.322, 2.007, 14.779], [5.879, 4.991, 16.087], [3.45, 0.947, 16.826], [10.09, 7.155, 17.42], [7.274, 0.307, 14.835], [0.521, 5.927, 17.378], [0.728, 5.337, 16.043], [10.35, 5.014, 18.492], [6.794, 7.472, 17.018], [3.697, 9.668, 13.104], [3.767, 3.532, 16.832], [4.815, 2.264, 18.509], [9.822, 4.509, 14.078], [0.56, 1.572, 16.546], [5.478, 9.277, 15.821], [7.574, 5.439, 18.552], [4.426, 2.117, 16.956], [0.264, 2.979, 11.946]]}, "run_times": ["melt and quench of 2 cells with the learned potential PET-MAD, 64 runs (166 atoms): 2,567 to 7,205 s each on 4 vCPUs (AMD EPYC, Intel Xeon).", "r²SCAN relaxation, 128 runs (166 atoms): 124 to 1,775 s each on 16 vCPUs (AMD EPYC, Intel Xeon).", "HSE06 single point, 4 runs (166 atoms): 391 to 830 s each on 16 vCPUs (AMD EPYC)."]}